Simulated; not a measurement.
{"property": "capture of carriers at a defect's level", "host": "α-quartz SiO₂", "formula": "SiO2", "space_group": "P3_221", "defect": "As on a site of O", "symbol": "As_O", "level": "(0/-1)", "series": ["Capture at the levels of As_O in α-quartz SiO₂", "Capture at the (0/-1) level of As_O in α-quartz SiO₂, alone and with a neighbouring defect", "Capture at the (0/-1) level of defects on a site of O in α-quartz SiO₂", "Capture at the (0/-1) level of As on an anion's site, in several hosts"], "method": "Every value is calculated by DFT, and not measured, in our plane-wave PAW DFT code. Each is under its method's name: the screened hybrid HSE06; DD-r²SCAN, which is r²SCAN with a share of 1/ε∞ = 0.417 of unscreened exact exchange; the middle-range hybrid HISS; or plain r²SCAN, whose gap is too narrow. The cell has 144 sites, on r²SCAN's lattice, with one mean-value k-point and smooth cutoffs centred on 510 eV (HSE06 and HISS) and 540 eV (DD-r²SCAN and r²SCAN). Each charge's start came from a search of many sites, shapes and spins in r²SCAN and HSE06, or from further HSE06 relaxations that bettered it. HSE06 relaxed those starts. To find two states that a downhill path joins, one charge's structure is then given the other charge and relaxed. Each method relaxed both states at those spins, and followed each along the line through the minima, with closed shells kept unpolarised. Lower electronic states were searched for at both minima's structures, and not at the other points. The points take a looser SCF tolerance than the default, which moved a test's energy by under 0.2 meV. Where the carrier leaves its orbital on the defect, the difference of the two curves is extended as a straight line. Levels have Kumagai and Oba's correction (Phys. Rev. B 89, 195205), and count from that method's own band edges. The ions beyond the cell are added, as a second vibration that a point charge displaces, to the relaxation energies, Huang–Rhys factors, light, barriers and cross-sections. Cross-sections follow Alkauskas, Yan and Van de Walle (Phys. Rev. B 90, 075202), on each method's anharmonic curves. All take HSE06's electron–phonon coupling with the bands within 26 meV of the edge, uncorrected for the cell's charge, and a point charge's Sommerfeld factor at HSE06's harmonic mean mass. That analysis is by our own code. There is no spin–orbit coupling, dispersion term, vibrational entropy or narrowing of the gap by vibrations.", "lab_check": {"result": "This kind missed most of the marks that were set before it was compared with measurements. Only its levels passed. The figures are HSE06's, mostly for Si, Ge and GaN, and no gate oxide or silicon nitride was checked.", "levels": "Passed in HSE06 and DD-r²SCAN, and missed in the other two. 55 of 57 were found, and missed by 0.13 eV on average (10% of the gap), and by up to 0.67. DD-r²SCAN's missed by 0.13, HISS's by 0.18 and r²SCAN's by 0.28. Differences within a host missed by 0.14 eV, which is 90% of their mean size, though those over 0.2 eV had the right sign in 93% of pairs. The only three in oxides (Ga₂O₃ and ZnO) were all about 0.4 eV too shallow (34 to 71% of their depth). HSE06's gaps of GaN and AlN are 8% too narrow, and the other hybrids' 5 to 16% too wide. Oxides' gaps may be further off.", "relaxation_energies": "Missed. 20 were too large by 0.17 eV on average (53% of the measured mean), as an offset and not a factor, and the other hybrids' were larger still. In GaN about 0.07 eV of that comes from how the measured ones are defined. Changes within a host were good to 28%, and those over 0.1 eV had the right sign in 96% of pairs. Ten phonon energies were 37% too low, largely as they leave out the ions beyond the cell.", "light": "Missed. All 16 energies were too low, by 0.45 eV on average (17%; DD-r²SCAN's missed by 12% and HISS's by 11%) and by up to 1.3 in ZnO, though changes over 0.2 eV within a host all had the right sign. Ten widths in GaN were within 11% on average, but their order was unreliable.", "cross_sections": "Missed badly. 30 of 44 got a value. The 16 that release under three times their relaxation energy were off by a median factor of 10, and by up to 10⁵. The other 14 were off by a median factor of about 6,000, and by up to 10¹⁰ or more, nearly all too low, as were all 7 at attractive centres.", "barriers": "Missed. The cross-sections' own had a value for only 11, which missed by 0.02 eV on average, or as much as their size. Of the 16 classical barriers on the curves, 8 were under 0.1 eV, and the rest were 0.12 to 2.3 eV. So a high barrier or a small cross-section here doesn't show that the real capture is slow."}, "known_error": "A random sample, of 69 levels of 25 defects, was repeated in HSE06 in a cell about twice as large, at one k-point. In gaps over 2 eV the levels moved by 0.3% of the gap on average, the relaxation energies by 1.5% of their mean and the barriers by 5% of theirs. In narrower gaps those were 1.3%, 7% and 27%, the last mostly in a few cases. Cross-sections typically moved under twofold, but at worst by over 10⁵ (in Ge). By the later, fuller set of those repeats, about one in nine distances between the minima, and one in seven Huang–Rhys factors, moved by 10% or more. Searching 26 crossings in all coordinates changed their barriers by about 20% of their mean, and lowered 5 by over 0.1 eV. In a small cell, VASP's HSE06 repeated 172 sums of the two relaxation energies to 0.3% of their mean in the wider gaps, and to 0.5% in the narrower. In one more it ended in another electronic state, and was 55% higher. A barrier that rests on an extended curve is rough. Searching 47 defects again, with three times the random moves, found a state that was over 0.1 eV lower at 5 of their 154 stable charges (3%), all in oxides.", "definitions": "Q is the mass-weighted distance along the straight line from the higher charge's minimum (x = 0) to the lower's (x = 1). A charge's relaxation energy is its energy at the other's structure above its own minimum. Its phonon energy is from the cell's curvature along Q about that minimum, and its Huang–Rhys factor counts the phonons in its relaxation. A barrier on the curves is the least classical energy at which the two states meet, with the carrier at its band's edge. Tunnelling or a crossing off the line can make a real activation energy far lower, and a repulsive centre's field adds to it. Marcus's is (released − λ)²/4λ, for the mean relaxation energy λ, where the two are within twofold. A capture is inverted if it releases more than the final charge's relaxation energy. Light's energies are vertical ones, between the level and that band's edge. They're given where they lie in the gap and both charges keep the carrier on the defect, and don't show that it glows. A width is at half height, for a Gaussian. It takes one vibration along the line for all those in the cell, and so is narrower than they would give wherever soft and stiff ones both take part. A cross-section is for direct capture by many phonons alone, into one final structure, and is the coefficient over √(3kT/m), with the density-of-states mass. It leaves out capture through excited or hydrogen-like states, other vibrations, Auger capture and light, so a real one can be far larger. The carrier is taken to be in its band, though many oxides trap holes by themselves. A host's atom between the sites, with an empty site beside it, has sometimes just swung aside by about 1 Å, with its bonds whole. A small v is a vacancy.", "notes_with_values_in_HSE06_unless_they_name_another_method": ["Some of these results are doubtful; see the notes after them."], "band_gap_eV": {"HSE06": 7.82, "DD-r²SCAN": 10.58, "HISS": 8.97, "r²SCAN": 6.61}, "level_above_valence_band_eV": {"HSE06": 5.15, "DD-r²SCAN": 6.95, "HISS": 5.93, "r²SCAN": 4.28}, "distance_between_the_minima_u½Å": {"HSE06": 1.86, "DD-r²SCAN": 1.74, "HISS": 1.81, "r²SCAN": 1.82}, "longest_move_of_an_atom_Å": {"HSE06": 0.13, "DD-r²SCAN": 0.11, "HISS": 0.12, "r²SCAN": 0.14}, "part_of_each_relaxation_energy_from_ions_beyond_the_cell_eV": 0.33, "states": [{"charge": 0, "net_spin_μB": 1, "structure_in_HSE06": "One As lies 0.79 Å from a 2-fold site of O, with 2 Si at 2.25 to 2.26 Å.", "relaxation_energy_eV": {"HSE06": 0.98, "DD-r²SCAN": 0.99, "HISS": 1.0, "r²SCAN": 0.95}, "phonon_energy_meV": {"HSE06": 39, "DD-r²SCAN": 42, "HISS": 41, "r²SCAN": 39}, "Huang_Rhys_factor": {"HSE06": 19.0, "DD-r²SCAN": 18.0, "HISS": 19.0, "r²SCAN": 18.0}}, {"charge": -1, "net_spin_μB": 0, "structure_in_HSE06": "One As lies 0.82 Å from a 2-fold site of O, with 2 Si at 2.18 to 2.19 Å.", "relaxation_energy_eV": {"HSE06": 0.97, "DD-r²SCAN": 0.99, "HISS": 0.99, "r²SCAN": 0.95}, "phonon_energy_meV": {"HSE06": 40, "DD-r²SCAN": 43, "HISS": 42, "r²SCAN": 40}, "Huang_Rhys_factor": {"HSE06": 19.0, "DD-r²SCAN": 18.0, "HISS": 18.0, "r²SCAN": 18.0}}], "electron_capture": {"reaction": "As_O(0) + e⁻ → As_O(-1)", "centre": "neutral", "energy_released_eV": {"HSE06": 2.67, "DD-r²SCAN": 3.63, "HISS": 3.05, "r²SCAN": 2.33}, "Marcus's_barrier_eV": {"HSE06": 0.74, "DD-r²SCAN": 1.76, "HISS": 1.06, "r²SCAN": 0.5}, "emitted_light_eV": {"HSE06": 1.7, "DD-r²SCAN": 2.64, "HISS": 2.06, "r²SCAN": 1.38}, "its_width_at_0_K_eV": {"HSE06": 0.6, "DD-r²SCAN": 0.62, "HISS": 0.61, "r²SCAN": 0.6}, "absorbed_light_that_frees_the_carrier_eV": {"HSE06": 3.65, "DD-r²SCAN": 4.62, "HISS": 4.04, "r²SCAN": 3.28}, "doubts_on_the_cross_section": "With the coupling at As_O(0) instead, HSE06 gives 3.8e-22 cm².", "direct_multiphonon_cross_section_at_300_K_cm²": {"HSE06": 5.9e-21, "DD-r²SCAN": "under 1e-24", "HISS": 8.4e-23, "r²SCAN": 2.2e-19}, "in_HSE06": {"coupling_eV_per_u½Å": 0.014, "coupling_taken_at": "As_O(-1)", "Sommerfeld_factor_at_300_K": 1.0, "coefficient_at_300_K_cm³_per_s": 9.9e-14, "cross_section_cm²": {"150 K": 3e-21, "450 K": 1.7e-20}, "its_activation_energy_near_300_K_eV": 0.05}}, "hole_capture": {"reaction": "As_O(-1) + h⁺ → As_O(0)", "centre": "attractive", "energy_released_eV": {"HSE06": 5.15, "DD-r²SCAN": 6.95, "HISS": 5.93, "r²SCAN": 4.28}, "barrier_on_the_curves_eV": {"HSE06": "over 2.5", "DD-r²SCAN": "over 2.5", "HISS": "over 2.5", "r²SCAN": "over 2.5"}, "Marcus's_barrier_eV": {"HSE06": "over 2.5", "DD-r²SCAN": "over 2.5", "HISS": "over 2.5", "r²SCAN": "over 2.5"}, "emitted_light_eV": {"HSE06": 4.18, "DD-r²SCAN": 5.96, "HISS": 4.93, "r²SCAN": 3.32}, "its_width_at_0_K_eV": {"HSE06": 0.61, "DD-r²SCAN": 0.62, "HISS": 0.62, "r²SCAN": 0.6}, "absorbed_light_that_frees_the_carrier_eV": {"HSE06": 6.12, "DD-r²SCAN": 7.94, "HISS": 6.92, "r²SCAN": 5.23}, "doubts_on_the_cross_section": "In HSE06 the capture releases over three times its relaxation energy, where one vibration gives far too little, and other routes usually take over. An attractive centre often captures much faster through its hydrogen-like states.", "direct_multiphonon_cross_section_at_300_K_cm²": {"HSE06": "under 1e-24", "DD-r²SCAN": "under 1e-24", "HISS": "under 1e-24", "r²SCAN": "under 1e-24"}, "in_HSE06": {"coupling_eV_per_u½Å": 0.0012, "coupling_taken_at": "As_O(0)", "Sommerfeld_factor_at_300_K": 63.0}}, "agreement_between_methods": {"the_level_lies": {"in the gap's upper half": "HSE06, DD-r²SCAN, HISS and r²SCAN"}, "the_lower_barrier_on_the_curves_is": {"the electron's": "HSE06, DD-r²SCAN, HISS and r²SCAN"}, "the_electron's_capture_is": {"inverted": "HSE06, DD-r²SCAN, HISS and r²SCAN"}, "the_hole's_capture_is": {"inverted": "HSE06, DD-r²SCAN, HISS and r²SCAN"}, "range_of_λ_among_the_hybrids_as_percent_of_its_mean": 2}, "atoms_in_HSE06": {"orbital_that_takes_the_carrier": "By Löwdin's projections at x = 0.5 and one k-point, which can make like atoms differ, it has 78% on As1 (mostly p), and 0% on the half of the atoms that is furthest from the defect.", "bonds_and_near_distances_that_change_most_Å_from_0_to_-1": ["Si1–As1 2.245 → 2.178", "Si2–As1 2.258 → 2.193", "Si1–O5 1.610 → 1.639", "Si2–O3 1.624 → 1.652", "O2–Si2 1.625 → 1.652", "O6–Si2 1.612 → 1.635"], "columns": "atom | place at x = 0, in Å from the defect's middle | move to x = 1, in Å | moments at x = 0 and 1, in μB | Bader charges likewise", "nearest_atoms": ["As1 | 0.00 0.00 0.00 | 0.04 0.00 0.06 | 0.70 0.00 | -1.06 -1.62", "Si1 | -1.90 1.06 0.54 | 0.09 -0.02 -0.02 | 0.05 0.00 | 3.09 3.01", "Si2 | 1.06 1.32 -1.49 | -0.03 -0.05 0.06 | 0.05 0.00 | 3.06 2.98", "O1 | -0.21 -2.87 -0.58 | 0.02 -0.10 -0.04 | 0.02 0.00 | -1.69 -1.69", "O2 | 1.18 0.37 -2.80 | 0.02 0.05 -0.02 | 0.02 0.00 | -1.68 -1.69", "O3 | 2.50 1.57 -0.80 | 0.05 -0.03 -0.08 | 0.02 0.00 | -1.68 -1.69", "O4 | 1.00 0.07 2.95 | 0.01 -0.07 0.12 | 0.02 0.00 | -1.68 -1.69", "O5 | -1.68 2.17 1.68 | -0.08 0.04 -0.02 | 0.02 0.00 | -1.68 -1.69", "O6 | 0.42 2.73 -1.97 | -0.01 -0.02 0.03 | 0.00 0.00 | -1.68 -1.68"]}, "curves_in_HSE06": {"columns": "x | Q in u½Å | the cell's energy in eV above its own minimum, of As_O(0) | of As_O(-1). Brackets mark a point that the curve leaves out, as one charge's electrons are changing their state there or before it, and a dash one that wasn't obtained.", "points": ["-2.04 | -3.79 | 2.600 | 5.442", "-1.49 | -2.78 | 1.399 | 3.745", "-0.97 | -1.81 | 0.599 | 2.392", "-0.47 | -0.87 | 0.139 | 1.345", "0.00 | 0.00 | 0.000 | 0.634", "0.25 | 0.46 | 0.040 | 0.359", "0.50 | 0.93 | 0.160 | 0.161", "0.75 | 1.39 | 0.361 | 0.041", "1.00 | 1.86 | 0.645 | 0.000", "1.47 | 2.73 | 1.397 | 0.144", "1.95 | 3.62 | 2.483 | 0.605", "2.43 | 4.53 | 3.904 | 1.405", "2.94 | 5.47 | 5.728 | 2.604"]}, "host_crystal": {"primitive_cell_Å": ["4.9192 0.0000 0.0000", "-2.4596 4.2602 0.0000", "0.0000 0.0000 5.4160"], "supercell_matrix": [[-2, 1, 0], [-2, -3, 0], [2, 1, 2]], "nearest_image_Å": 13, "means_over_directions_in_r²SCAN": {"optical_permittivity": 2.4, "static_permittivity": 4.5, "mean_longitudinal_optical_phonon_meV": 124}, "masses_of_one_band_and_valley_in_HSE06": {"electron": {"density_of_states": 0.49, "harmonic_mean": 0.49}, "hole": {"density_of_states": 4.2, "harmonic_mean": 3.0}}}, "notes_on_the_results": {"notes_with_values_in_HSE06_unless_they_name_another_method": ["A level that involves a strongly relaxed state can depend on the cell. "]}, "run_times": ["HSE06 relaxation and search for lower electronic states in our DFT code, 3 runs (144 atoms): 15 to 19 s each on one H200.", "HSE06 in our DFT code: both charges' relaxations, the points of both curves, and the searches for lower electronic states (144 atoms): 107 s on one H200.", "HSE06 relaxation of the perfect supercell, and band edges in the primitive cell, in our DFT code (144 atoms): 15 s on one H200.", "HSE06 electron–phonon couplings with the band edges in our DFT code (144 atoms): 94 s on one H200.", "DD-r²SCAN in our DFT code: both charges' relaxations, the points of both curves, and the searches for lower electronic states (144 atoms): 164 s on one H200.", "DD-r²SCAN relaxation of the perfect supercell, and band edges in the primitive cell, in our DFT code (144 atoms): 14 s on one H200.", "HISS in our DFT code: both charges' relaxations, the points of both curves, and the searches for lower electronic states (144 atoms): 144 s on one H200.", "HISS relaxation of the perfect supercell, and band edges in the primitive cell, in our DFT code (144 atoms): 24 s on one H200.", "r²SCAN in our DFT code: both charges' relaxations, the points of both curves, and the searches for lower electronic states (144 atoms): 338 s on 32 vCPUs (AMD EPYC).", "r²SCAN relaxation of the perfect supercell, and band edges in the primitive cell, in our DFT code (144 atoms): 10 s on 32 vCPUs (AMD EPYC)."]}